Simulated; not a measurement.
{"formula": "K3Cr11S18", "space_group": "C2/m", "property": "lattice thermal conductivity", "of": {"temperature_K": 600}, "method": {"name": "the phonons' Boltzmann equation with three-phonon, four-phonon and isotope scattering but none by spins, and wave-like tunnelling between branches, on forces from r²SCAN", "program": "The DFT code, phono3py 4.13 and FourPhonon 1.3, with our own scripts for the force constants", "known_error": "In our test of r²SCAN near 300 K on 44 crystals that are bonded in three dimensions, it lay typically 13% above single crystals' measured values and 50% above polycrystals', and one in ten was off by a factor of 2. None of those was a metal or a magnet, or held hydrogen."}, "notes": ["The crystal is taken as perfectly ordered, and any mixing of its elements on one kind of site, as in a solid solution, would usually lower the conductivity, and greatly if their masses differ widely.", "The conductivity is a mean over directions, for the perfect lattice as it is at 0 K, whether or not that survives to this temperature.", "The force constants were fitted to the forces in 36 randomly displaced supercells, with Born charges found by perturbation theory with PBEsol+U, on the crystal as relaxed in that, with a U of 2.8 eV on Cr.", "The forces are those of the antiferromagnetic state that was calculated, at 0 K. Heat that the spins carry is left out, and so is their scattering of phonons. That scattering would lower the lattice's part, above all where the spins are disordered. In our test at 300 K, MnF₂, MnO and MnTe, and NiO and Fe₂O₃ with a U, came out at 0.7 to 1.4 times their measured conductivities, but Cr₂O₃ at 3.4 times.", "The strongest bonds set the cubic forces' share, which says little of a loosely held atom.", "The carriers' medians are weighted by the heat that each mode carries, and that of the free path needn't be the product of the other two. These medians follow whichever modes still carry the heat, so more scattering can raise them.", "The carriers' speed along a direction is only its part that way, and the figures that name no direction are of the mean.", "Branches are counted from the lowest at each wavevector.", "The phonons' mesh has 162 wavevectors, and a listed mode's share of the heat is that of all its equivalent wavevectors together. The modes nearest Γ also stand for the longer waves that the mesh misses, so their shares, and those of the lowest frequencies, depend on the mesh. The four-phonon rates are sampled at random, so the lifetime and share of a mode that is scattered mostly that way can be far off.", "Tunnelling between branches is in the conductivity, and is left out of the shares of the heat and of the medians.", "An element's sites are numbered in the order in which the structure lists them.", "The heat capacity and the diffusivity too are the vibrations' alone.", "Wavevectors q are in the reciprocal axes of the conventional cell.", "The remaining notes are on the crystal's structure and ground state.", "r²SCAN can choose the wrong magnetic order, or give one to a crystal that really has none."], "caution": "The crystal's structure or ground state is in some doubt; see the notes after the results.", "structure": {"cell": {"a": 21.28, "b": 3.508, "c": 16.439, "beta": 99.82}, "sites": [["K", "2a", 0, 0, 0], ["K", "4i", 0.3046, 0, 0.4074], ["Cr", "2d", 0, 0.5, 0.5], ["Cr", "4i", 0.0308, 0, 0.7527], ["Cr", "4i", 0.0899, 0, 0.3663], ["Cr", "4i", 0.2079, 0, 0.0713], ["Cr", "4i", 0.3328, 0, 0.1792], ["Cr", "4i", 0.3488, 0, 0.7761], ["S", "4i", 0.076, 0, 0.2178], ["S", "4i", 0.0787, 0, 0.5075], ["S", "4i", 0.1357, 0, 0.7266], ["S", "4i", 0.2064, 0, 0.9241], ["S", "4i", 0.2267, 0, 0.2183], ["S", "4i", 0.3327, 0, 0.6239], ["S", "4i", 0.3657, 0, 0.9259], ["S", "4i", 0.4379, 0, 0.1512], ["S", "4i", 0.4955, 0, 0.6469]], "relaxed_in": "r²SCAN", "starting_structure": "a calculated one from the Materials Project"}, "values": {"conductivity_W_per_m_K": 2.2, "conductivity_by_axis_W_per_m_K": {"a": 1.5, "b": 4.0, "c": 1.2}, "principal_conductivities_W_per_m_K": [0.97, 1.6, 4.0], "isotopically_pure_conductivity_W_per_m_K": 2.2, "conductivity_in_100_nm_grains_W_per_m_K": 1.9, "conductivity_by_axis_within_one_100_nm_grain_W_per_m_K": {"a": 1.2, "b": 3.6, "c": 0.99}, "frequency_below_which_heat_is_carried_in_100_nm_grains_cm-1": {"50%": 102, "90%": 197}, "percent_of_heat_by_the_lowest_three_branches_in_100_nm_grains": 28, "lattice_thermal_diffusivity_mm2_per_s": 1.0, "isochoric_heat_capacity_MJ_per_m3_K": 2.13, "heat_carriers": {"median_free_path_nm": 5.9, "median_speed_km_per_s": 2.4, "median_lifetime_ps": 2.6, "percent_of_heat_capacity_that_carries_half_the_heat": 2.1}, "heat_carriers_along_the_best_direction": {"median_speed_km_per_s": 2.0, "median_lifetime_ps": 2.1, "percent_of_heat_capacity_that_carries_half_the_heat": 3.9}, "heat_carriers_along_the_worst_direction": {"median_speed_km_per_s": 1.9, "median_lifetime_ps": 7.8, "percent_of_heat_capacity_that_carries_half_the_heat": 0.19}, "frequency_below_which_heat_is_carried_cm-1": {"50%": 83, "90%": 191}, "percent_of_heat_by_frequency_cm-1": {"0 to 25": 6, "25 to 50": 24, "50 to 75": 16, "75 to 100": 11, "100 to 125": 9, "125 to 150": 13, "150 to 175": 9, "175 to 200": 5, "200 to 225": 2, "225 to 250": 1, "over 250": 5}, "percent_of_heat_by_branch": {"1": 8, "2": 15, "3": 11, "4": 4, "5": 7, "6": 4, "7 to 96": 52}, "modes_that_carry_the_most_heat": [{"branch": 5, "at": "q = (0, 1/9, 0)", "equivalent_wavevectors": 2, "frequency_cm-1": 67, "speed_km_per_s": 5.9, "lifetime_ps": 7.5, "percent_of_heat": 3.2}, {"branch": 3, "at": "q = (1/3, 0, −1/3)", "equivalent_wavevectors": 2, "frequency_cm-1": 44, "speed_km_per_s": 5.2, "lifetime_ps": 13, "percent_of_heat": 2.5}, {"branch": 3, "at": "q = (1/3, 0, 0)", "equivalent_wavevectors": 2, "frequency_cm-1": 30, "speed_km_per_s": 5.4, "lifetime_ps": 17, "percent_of_heat": 2.5}, {"branch": 2, "at": "q = (1/3, 1/9, 0)", "equivalent_wavevectors": 4, "frequency_cm-1": 43, "speed_km_per_s": 3.5, "lifetime_ps": 8.7, "percent_of_heat": 2.0}, {"branch": 2, "at": "q = (0, 0, 1/3)", "equivalent_wavevectors": 2, "frequency_cm-1": 21, "speed_km_per_s": 3.0, "lifetime_ps": 27, "percent_of_heat": 1.9}, {"branch": 2, "at": "q = (1/3, 0, −1/3)", "equivalent_wavevectors": 2, "frequency_cm-1": 28, "speed_km_per_s": 3.5, "lifetime_ps": 20, "percent_of_heat": 1.7}, {"branch": 6, "at": "q = (1/3, 1/9, 0)", "equivalent_wavevectors": 4, "frequency_cm-1": 73, "speed_km_per_s": 4.9, "lifetime_ps": 3.7, "percent_of_heat": 1.7}, {"branch": 1, "at": "q = (1/3, 1/9, 0)", "equivalent_wavevectors": 4, "frequency_cm-1": 36, "speed_km_per_s": 3.0, "lifetime_ps": 8.8, "percent_of_heat": 1.6}], "heat_capacity_weighted_anharmonic_linewidth_percent_of_frequency": 2.4, "that_linewidth_without_four_phonon_scattering_percent": 1.4, "cubic_forces_at_classical_thermal_displacements_percent_of_harmonic": 23, "four_phonon_percent_of_heat_carrying_phonons_scattering": 22, "tunnelling_percent_of_conductivity": 17}, "ground_state": {"method": "r²SCAN", "program": "dft", "energy_above_hull_meV_per_atom": 0, "magnetic_order": "antiferromagnetic"}, "notes_on_the_results": {"notes": ["The direction of the lowest principal value lies 29° from the normal to a and b.", "The conductivity would be 35% higher without four-phonon scattering, and 1% higher in the relaxation-time approximation.", "Our own correction for the longest sound waves, which phono3py's mesh samples poorly, gives 9% of the conductivity.", "The grains' walls are taken to scatter every phonon. The conductivity in grains includes 0.37 W/(m K) of tunnelling, which was calculated again with the walls' scattering added to the modes' widths. The values by axis within one grain include tunnelling.", "Tunnelling isn't calculated again for the mean values without four-phonon scattering and with one isotope of each element, but is held at 0.37 W/(m K).", "By the fitted force constants, the lowest optical mode at Γ is 43 cm⁻¹, moving the atoms mostly along a, with 50% of its kinetic energy on S (10% on S1) and 49% on Cr (14% on Cr6 and 11% on Cr2); and the lowest mode of the waves that double the cell, at q = (0, 0, 1/2), is 28 cm⁻¹, moving the atoms mostly along a, with 46% of its kinetic energy on S and 44% on Cr (11% on Cr3). Under 40 cm⁻¹ the fit can be off by tens of cm⁻¹, and can hide a weak instability. A mode can be low because its atoms are heavy, so these shares needn't show which atom is held most loosely.", "A separate calculation of its harmonic spectrum, by frozen waves, found no imaginary mode at its own wavevectors.", "The remaining notes are on the crystal's structure and ground state.", "Without a U, the gap in r²SCAN of a compound with moments on an open d shell can be several times too narrow."]}, "run_times": {"this_property": ["Drawing of randomly displaced supercells: 6 s on 4 vCPUs (AMD EPYC).", "r²SCAN single point, 40 runs (spin-polarised): from 85 s (192 atoms, 2 k-points) to 8.4 min (320 atoms, 4 k-points) on 16 vCPUs, summing to 2.3 h.", "PBEsol+U single point, 2 runs (64 atoms, spin-polarised): 15 s (10 k-points) and 78 s (42 k-points) on 16 vCPUs (Intel Xeon).", "PBEsol+U relaxation (64 atoms, 10 k-points, spin-polarised, 5 steps): 63 s on 16 vCPUs (Intel Xeon).", "PBEsol+U single point with band energies, 3 runs (64 atoms, 42 k-points, spin-polarised): from 2.4 min (bands at 62 k-points) to 4.0 min (bands at 49 k-points) on 16 vCPUs, summing to 9.7 min.", "PBEsol+U DFPT permittivity and Born charges with their ground state (64 atoms, 28 k-points, further k-points of its own for the field's response, spin-polarised): 31 min on 16 vCPUs (Intel Xeon).", "phono3py and FourPhonon, phonon Boltzmann transport with three-phonon scattering and randomly sampled four-phonon processes, after a fit of force constants to given forces (32 atoms, 162 three-phonon q-points): 21 min on 16 vCPUs (AMD EPYC).", "Together these used 55 vCPU-hours."]}}